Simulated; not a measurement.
{"formula": "MgMnTiS4", "space_group": "Imma", "property": "Bader charges", "method": {"name": "r²SCAN, with Bader's analysis of the density", "program": "our DFT code", "known_error": "In our tests on over 100 crystals, our DFT code's and VASP's mean charges of an element differed by 0.01 e in the median, and by about 0.3 e at most, in perchlorates, where our DFT code's match a calculation with all the electrons."}, "notes": ["A Bader charge is not an oxidation state: in a salt it's usually smaller, and in an alloy it also counts how the atoms share the space.", "Our own script averages the atoms' charges, and gives any maximum of the density on a bond between two like atoms of a non-metal or metalloid to those atoms.", "Electrons between the atoms, as in an electride, count as an atom's unless the density has a maximum there.", "The remaining notes are on the crystal's structure and ground state.", "Without a U, r²SCAN can turn an insulating sulfide or selenide with moments into a metal, as r²SCAN did GaV₄S₈ in our tests, though most such metals had no gap in HSE06 either.", "r²SCAN can give a metal moments that are too large, or that the real one lacks, and can choose the wrong order."], "caution": "The crystal's structure or ground state is in some doubt; see the notes after the results.", "values": {"mean_charges_e": {"Mg": 1.68, "Mn": 1.33, "Ti": 1.88, "S": -1.22}, "mean_basin_volumes_Å3": {"Mg": 6.5, "Mn": 11.0, "Ti": 9.2, "S": 28.4}}, "structure": {"cell": {"a": 7.204, "b": 7.275, "c": 10.691}, "sites": [["Mg", "4e", 0, 0.25, 0.6147], ["Mn", "4a", 0, 0, 0], ["Ti", "4c", 0.25, 0.25, 0.25], ["S", "8h", 0, 0.0188, 0.247], ["S", "8i", 0.2317, 0.25, 0.0208]], "relaxed_in": "r²SCAN", "starting_structure": "a calculated one from the Materials Project"}, "ground_state": {"method": "r²SCAN", "program": "our DFT code", "energy_above_hull_meV_per_atom": 67, "magnetic_order": "ferromagnetic", "kind_of_order_is_decided_in_this_method": false}, "notes_on_the_results": {"notes": ["The remaining notes are on the crystal's structure and ground state.", "The magnetic order is undecided, since the lowest states are too close to rank with confidence."]}, "run_times": {"this_property": ["Our DFT code, r²SCAN single point with Bader charges (14 atoms, 384 k-points, spin-polarised): 38 s on 16 vCPUs (AMD EPYC)."]}}